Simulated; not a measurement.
{"formula": "TlBi2InO6", "space_group": "R3", "property": "relaxed structure and formation energy", "method": {"name": "r²SCAN", "program": "dft", "known_error": "On oxides and halides in our tests, it missed measured formation enthalpies by 0.07 eV per atom and volumes by 1% on average. Its competing phases and elements may have used any of our builds. Put on one zero, their energies agreed within 0.13 meV per atom in nine of ten, but about one magnetic run in fifty ended in another state."}, "notes": ["A learned potential took the relaxation's first steps, and DFT finished it. No distortion of lower symmetry was looked for, except any that an order of spins or orbitals brings, so the crystal may be unstable against one.", "The values with spin–orbit coupling rest on a further run, with no atom moved. All the others leave it out. In our tests on four compounds of Pb, formation energies lay 0.12 eV per atom below measured enthalpies on average without the coupling, and 0.03 below with it.", "The hull is built from a list of measured and predicted phases of these elements, in the same method. Most of those were relaxed by a learned potential and then loosely by DFT, which in a few left the potential's cell as it was.", "Without spin–orbit coupling, which lowers free atoms of Tl, Pb, Bi and Po, the cohesive energy is too high.", "A label such as Bi1 counts that element's sites, in the structure's order.", "Our list of phases has no other structure of this formula, so none was compared.", "The gap in r²SCAN is typically 20 to 30% too narrow, by our tests."], "values": {"formation_energy_eV_per_atom": -1.266, "energy_above_hull_meV_per_atom": 35, "cohesive_energy_eV_per_atom": 3.87, "band_gap_eV": 2.52, "gap_is_direct": false, "least_direct_gap_eV": 2.63, "density_g_per_cm3": 9.2, "volume_Å3_per_atom": 15.04, "magnetic_order": "none", "formation_energy_with_spin_orbit_eV_per_atom": -1.164, "band_gap_with_spin_orbit_eV": 2.45, "least_direct_gap_with_spin_orbit_eV": 2.55, "dimensions_of_bonding": 3, "is_polar": true, "nearest_neighbours_Å": {"In–O": 2.13, "Tl–O": 2.19, "Bi–O": 2.25}, "neighbours": {"Tl": "6 O (3 at 2.19 and 3 at 2.40 Å) [TlO₆ octahedron, angles 74 to 109°]", "Bi1": "6 O (3 at 2.25 and 3 at 2.55 Å)", "Bi2": "6 O (3 at 2.25 and 3 at 2.56 Å)", "In": "6 O (3 at 2.13 and 3 at 2.26 Å) [InO₆ octahedron, angles 75 to 106°]", "O1": "1 In at 2.13 Å, 2 Bi at 2.25 and 2.56 Å and 1 Tl at 2.40 Å", "O2": "1 Tl at 2.19 Å, 2 Bi at 2.25 and 2.55 Å and 1 In at 2.26 Å"}, "shortest_distances_of_other_pairs_Å": {"Bi–In": 3.2, "Tl–Bi": 3.24}, "lowest_mixture_of_other_formulas": [{"formula": "Bi2O3", "space_group": "P2_1/c", "share_of_atoms": 0.5, "formation_energy_eV_per_atom": -1.284, "structure_is_from": "the Materials Project"}, {"formula": "In2O3", "space_group": "Ia-3", "share_of_atoms": 0.25, "formation_energy_eV_per_atom": -1.851, "structure_is_from": "the Materials Project"}, {"formula": "Tl2O3", "space_group": "Ia-3", "share_of_atoms": 0.25, "formation_energy_eV_per_atom": -0.783, "structure_is_from": "the Materials Project"}], "energy_above_that_mixture_meV_per_atom": 35}, "structure": {"cell": {"a": 5.945, "c": 14.745}, "sites": [["Tl", "3a", 0, 0, 0], ["Bi", "3a", 0, 0, 0.22], ["Bi", "3a", 0, 0, 0.7241], ["In", "3a", 0, 0, 0.5068], ["O", "9b", 0.0315, 0.613, 0.7839], ["O", "9b", 0.0403, 0.2844, 0.6158]], "relaxed_in": "r²SCAN", "before_relaxation": {"source": "a calculated one from the Alexandria database", "space_group": "R3", "cell": {"a": 5.974, "c": 15.109}, "sites": [["Tl", "3a", 0, 0, 0], ["Bi", "3a", 0, 0, 0.2185], ["Bi", "3a", 0, 0, 0.7223], ["In", "3a", 0, 0, 0.5061], ["O", "9b", 0.0297, 0.6232, 0.7821], ["O", "9b", 0.0306, 0.2855, 0.6134]]}}, "notes_on_the_results": {"notes": ["Through its 6 O, Tl shares a face with 1 Bi, edges with 3 Bi, and corners with 3 Bi and 6 In. Through its 6 O, Bi1 shares a face with 1 Tl, edges with 3 In, and corners with 3 Tl and 6 Bi (Bi–O–Bi 121 to 125°). Through its 6 O, Bi2 shares a face with 1 In, edges with 3 Tl, and corners with 6 Bi (Bi–O–Bi 121 to 125°) and 3 In. Through its 6 O, In shares a face with 1 Bi, edges with 3 Bi, and corners with 6 Tl and 3 Bi.", "The formation energy is relative to hcp Tl, rhombohedral Bi, tetragonal In and O₂ molecules.", "No moments survive from a start with parallel spins.", "The band gap is indirect, from a point near k = (0.08, 0.2, 1.24) to Γ. The least direct gap lies at a point near k = (0.11, 0.11, 0.02). Here k is in the reciprocal axes of the conventional cell."]}, "run_times": {"relaxation_and_ground_state": ["The learned potential PET-MAD, first guess at the structure, which DFT may not use (10 atoms): 14 s on 4 vCPUs (AMD EPYC).", "r²SCAN single point, 3 runs (10 atoms): from 8 s (50 k-points) to 25 s (320 k-points) on 4 vCPUs (Intel Xeon), summing to 47 s.", "r²SCAN relaxation (10 atoms, 4×4×4 k-mesh, 7 steps): 20 s on 4 vCPUs (Intel Xeon).", "r²SCAN single point with band energies, 3 runs (10 atoms, 4×4×4 k-mesh): from 11 s (bands at 33 k-points) to 18 s (bands at 81 k-points) on 4 vCPUs (Intel Xeon), summing to 44 s.", "r²SCAN+SOC single point with band energies (10 atoms, 50 k-points, bands at 12 k-points): 13 s on 16 vCPUs (Intel Xeon).", "Together these used 12 vCPU-minutes."]}}